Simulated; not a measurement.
{"formula": "RbEuO2", "space_group": "R-3m", "property": "band gap", "method": {"name": "HSE06, without phonons or spin–orbit coupling", "program": "dft", "known_error": "We have no test on trivalent europium, whose empty 4f level may set the gap, and in our tests on three chalcogenides of divalent europium, whose gaps start from 4f levels, HSE06 was 1 to 1.5 eV narrower than the measured gap."}, "notes": ["The least direct gap is taken within one spin.", "HSE06 with spin–orbit coupling isn't set up here for magnets.", "Spin–orbit coupling, which is left out, splits a partly filled f shell, and may change this gap markedly.", "Coordinates of k are in the reciprocal axes of the conventional cell.", "The remaining notes are on the crystal's structure and ground state.", "r²SCAN puts Eu's filled 4f levels too high, which narrows the gap of a compound of divalent Eu or closes it, and its volume can be 5% too small. It also binds trivalent Eu too weakly, by about 0.6 eV for each Eu atom beyond its usual error, in our test against measurement.", "r²SCAN can choose the wrong magnetic order, or give one to a crystal that really has none."], "caution": "The crystal's structure or ground state is in some doubt; see the notes after the results.", "structure": {"cell": {"a": 3.581, "c": 19.412}, "sites": [["Rb", "3a", 0, 0, 0], ["Eu", "3b", 0, 0, 0.5], ["O", "6c", 0, 0, 0.2258]], "relaxed_in": "r²SCAN", "starting_structure": "a measured one from the Crystallography Open Database"}, "values": {"band_gap_eV": 3.18, "gap_type": "indirect", "valence_top_at": "Γ", "conduction_bottom_at": "zone-boundary point k = (0.5, 0, 0.5)", "least_direct_gap_eV": 3.56, "least_direct_gap_at": "zone-boundary point k = (0, 0, 1.5)", "band_gap_with_spin_orbit_eV": null}, "ground_state": {"method": "r²SCAN", "program": "dft", "energy_above_hull_meV_per_atom": 0, "band_gap_eV": 0.26, "magnetic_order": "ferromagnetic", "kind_of_order_is_decided_in_this_method": false}, "notes_on_the_results": {"notes": ["Both edges belong to the majority spin.", "The remaining notes are on the crystal's structure and ground state.", "Its Eu has a moment of about 6 μB, which marks it as trivalent, or nearly so. The real trivalent ion has no moment in its ground state, since its orbital moment, which is left out here, cancels its spin. r²SCAN also puts its one empty majority-spin 4f level at or just above the Fermi level, which closes any real gap or makes it far too narrow.", "The magnetic order is undecided, since the lowest states are too close to rank with confidence."]}, "run_times": {"this_property": ["HSE06 single point with band energies (4 atoms, 108 k-points, bands at 6 k-points, spin-polarised): 12 s on 16 vCPUs (AMD EPYC)."]}}